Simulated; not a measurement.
{"formula": "Sc3ZrPt2", "space_group": "Pmc2_1", "property": "Bader charges", "method": {"name": "r²SCAN, with Bader's analysis of the density", "program": "our DFT code", "known_error": "In our tests on over 100 crystals, our DFT code's and VASP's mean charges of an element differed by 0.01 e in the median, and by about 0.3 e at most, in perchlorates, where our DFT code's match a calculation with all the electrons."}, "notes": ["A Bader charge is not an oxidation state: in a salt it's usually smaller, and in an alloy it also counts how the atoms share the space.", "Our own script averages the atoms' charges, and gives any maximum of the density on a bond between two like atoms of a non-metal or metalloid to those atoms.", "Electrons between the atoms, as in an electride, count as an atom's unless the density has a maximum there.", "The values leave out spin–orbit coupling."], "values": {"mean_charges_e": {"Sc": 1.51, "Zr": 1.4, "Pt": -2.96}, "mean_basin_volumes_Å3": {"Sc": 11.8, "Zr": 16.8, "Pt": 35.0}}, "structure": {"cell": {"a": 4.523, "b": 8.252, "c": 6.548}, "sites": [["Sc", "2a", 0, 0.0758, 0], ["Sc", "2a", 0, 0.3266, 0.3648], ["Sc", "2b", 0.5, 0.1681, 0.6595], ["Zr", "2b", 0.5, 0.4237, 0.0204], ["Pt", "2a", 0, 0.3468, 0.7761], ["Pt", "2b", 0.5, 0.1562, 0.2514]], "relaxed_in": "r²SCAN", "starting_structure": "a calculated one from the Alexandria database"}, "ground_state": {"method": "r²SCAN", "program": "our DFT code", "energy_above_hull_meV_per_atom": 18, "magnetic_order": "none"}, "run_times": {"this_property": ["Our DFT code, r²SCAN single point with Bader charges (12 atoms, 360 k-points): 21 s on 16 vCPUs (AMD EPYC)."]}}